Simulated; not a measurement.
{"formula": "Cs3Ag3Bi2", "space_group": "R-3m", "property": "orbital make-up of the electronic states", "method": {"name": "r²SCAN+rVV10, with Löwdin's projections of the states", "program": "our DFT code", "known_error": "In our tests on 61 crystals, our DFT code and VASP agreed within 0.05 eV on a centre and 1 point on a share nine times in ten, but another choice of orbitals often changes a share by 10 to 60% of itself, and typically moves a centre by 0.1 eV, or by 0.3 for an early metal's d and 0.7 for a metal's p."}, "notes": ["Our DFT code projects the states on free atoms' orbitals, made orthogonal by Löwdin's method, and our own script averages over energy, so counts and shares are approximate.", "A shell's centre is the mean energy of the middle 80% of its filled states, over all its element's atoms, and its marks are the means around their 10% and 90% points. Its count includes its share of the bonds, so a formally empty shell has one too.", "Energies are from the valence-band top, and states are counted down to −12 eV, or −17 for Cs 5p, Bi 6s and Bi 6p. A shell may have gaps between its marks, so its centre is a mean and needn't be a level. Weight in a distant band can pull a mark far out, and the centre too.", "The shares of the highest filled and the lowest empty state are means over any states that are degenerate with them. Those within 0.3 eV can differ, since a flatter band nearby can outweigh that state.", "The empty d shell of Cs isn't projected on, so the other atoms' shares take in part of that weight.", "These states are calculated without spin–orbit coupling, which would split Bi 6p and Cs 5p.", "The remaining notes are on the crystal's structure and ground state.", "The gap in r²SCAN+rVV10 is typically 20 to 30% too narrow, by our tests.", "With spin–orbit coupling a gap in r²SCAN+rVV10 is usually too narrow, so it needn't be nearer the real one than the gap without."], "caution": "Some of these results are doubtful; see the notes after them.", "structure": {"cell": {"a": 6.66, "c": 23.322}, "sites": [["Cs", "3a", 0, 0, 0], ["Cs", "6c", 0, 0, 0.4159], ["Ag", "9d", 0.5, 0, 0.5], ["Bi", "6c", 0, 0, 0.2528]], "relaxed_in": "r²SCAN+rVV10", "starting_structure": "a calculated one, made by putting other elements into a structure from the Materials Project or the Crystallography Open Database and relaxing it with the learned potential PET-OMat"}, "values": {"filled_shells": {"Cs 5p": {"electrons_per_atom": 6.0, "centre_eV": -9.3, "lower_mark_eV": -9.8, "upper_mark_eV": -8.9}, "Ag 4d": {"electrons_per_atom": 9.9, "centre_eV": -3.84, "lower_mark_eV": -4.3, "upper_mark_eV": -3.3}, "Bi 6s": {"electrons_per_atom": 1.8, "centre_eV": -10.01, "lower_mark_eV": -10.5, "upper_mark_eV": -6.8}, "Bi 6p": {"electrons_per_atom": 4.3, "centre_eV": -1.04, "lower_mark_eV": -3.7, "upper_mark_eV": -0.3}}, "shares_within_0.3_eV_of_the_valence_band_top_percent": {"Bi 6p": 85, "Ag 4d": 6, "the rest": 9}, "shares_within_0.3_eV_of_the_conduction_band_bottom_percent": {"Bi 6p": 10, "Bi 6s": 2, "Ag 4d": 1, "the rest": 87}, "shares_of_the_highest_filled_state_percent": {"Bi 6p": 89, "Ag 4d": 5, "the rest": 5}, "shares_of_the_lowest_empty_state_percent": {"Bi 6p": 12, "Bi 6s": 4, "the rest": 84}}, "ground_state": {"method": "r²SCAN+rVV10", "program": "our DFT code", "energy_above_hull_meV_per_atom": 15, "magnetic_order": "none"}, "notes_on_the_results": {"notes": ["The highest energy at which Cs 5p holds most of the states is −8.76 eV, and the next band begins 4.05 eV above that.", "The rest of the states lies in shells that aren't named, such as most elements' outer s, or in no orbital, as between the atoms. At the conduction-band bottom it is so large that the named shells are a poor description. Most metals' empty p shells aren't projected on, so their neighbours' counts and shares take in part of that weight."]}, "run_times": {"this_property": ["Our DFT code, r²SCAN+rVV10 single point with density of states (8 atoms, 5×5×5 k-mesh, 10×10×10 k-mesh for the density of states): 28 s on 16 vCPUs (Intel Xeon)."]}}